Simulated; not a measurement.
{"fragment": "SiH2Cl", "formula": "SiH2Cl", "covered_by": "F*, 24 in the cell, or 15.7 a nm²", "face": "TaSi₂(10-12)", "about": "Part of a network of reactions for the thermal atomic layer deposition of TaSi2 on itself. The slab was cut from the crystal at rev-vdW-DF2's lattice (a = 4.800, c = 6.586 Å), and is 7.6 Å thick, with its lowest 52% of atoms held and Si outermost. In rev-vdW-DF2 it had the lowest surface energy of 24 endings of 6 low-index faces that aren't polar, each in its smallest cell, at chemical potentials midway between those of the film's equilibria with its two neighbouring solids. In rev-vdW-DF2's tests of this slab with Cl, CO and an adatom, a finer k-mesh than the energies' moved an energy of adsorption by up to 0.009 eV (0.6%), a wider cell (where the site was the same) by 0.01 eV (0.7%), and more held layers by 0.06 eV (3.8%), where the percentages are of those energies' mean size.", "method": "Plane-wave PAW DFT in our DFT code. rev-vdW-DF2 made the structures and vibrations, from starts that learned potentials proposed, and r²SCAN+rVV10, optB88-vdW and RPBE are single points on those structures. optB88-vdW is close kin to rev-vdW-DF2, so their agreement shows little. RPBE has no dispersion, so it binds large fragments too weakly, to the slab and to each other. A star marks what is adsorbed. Energies are electronic, with no zero-point energy unless they say so. PET-MAD ran with D3 dispersion. The slab is Ta27Si60, with its lowest 45 atoms held, in a cell of 1.53 nm² by 25 Å, with a dipole correction. Its k-mesh is 2×2 shifted for structures and 3×3 shifted for energies, which are extrapolated from a Gaussian smearing of 0.2 eV. Each energy had a search for lower electronic states. rev-vdW-DF2's also tested for a magnet, and the other methods have spin only where it found one. In a bond or a structure the slab's atoms are marked (s) and the layer's (l), and z is from the slab's highest atom under the layer alone. Atoms count as bonded within 1.22 times the sum of their covalent radii plus 0.1 Å, and hollows of different stacking aren't told apart. Wavenumbers are with the slab held still, so by the reduced mass the stretch of a bond to one of its atoms is too low, by up to about half where that atom is much the lighter. The layer is held still too, so the stretch of a heavy atom's bond to one of its light atoms can be several times too low. The layer's copies are spectators, and whatever the equation names is added to them. Every structure has that same count, which stay whole on the slab but are arranged anew, and its energy is taken against the layer alone, as its own search arranged it, which needn't be the lowest way. What is added can squeeze the spectators into the rest of a small cell, which can cost more than on a wide face at this coverage. Only a metal atom that is added, bare or in a complex, may bond to spectators, and not if one of its ligands is their like. Any other bond to one counts as another species, and so as another step. Whether such a layer would form, or last at a process's temperature, isn't tested here.", "the_layer_alone_in_rev-vdW-DF2": {"copies_by_their_bonds": {"F to 1 Si": 12, "F to 1 Si and 1 Ta": 11, "F to 2 Si": 1}, "it_rebuilds_the_face": "It moves atoms of the slab by up to about 1.8 Å."}, "known_errors": ["Against 9 binding energies of H, O and small molecules on Ru, Rh and Ir, derived from measurements, the mean absolute error was 0.33 eV (29% of the mean size) in rev-vdW-DF2, 0.49 (43%) in r²SCAN+rVV10, 0.33 (29%) in optB88-vdW and 0.29 (25%) in RPBE. In rev-vdW-DF2, all of them were too strong. RPBE's error is mostly that of NH₃ and two alkanes, which it binds too weakly or not at all. In rev-vdW-DF2, 7 differences between them of over 0.2 eV (0.61 on average) were 25% off, and 100% had the right sign. So rev-vdW-DF2 missed our pass mark (0.2 eV and 25%, with differences under 50% off and 85% right in sign). Trends between faces are barely tested. No measured case had a halogen, a precursor or a large ligand, or was on Mo or a compound.", "That check is of clean faces. Among spectators only two values were checked, water's binding among O on Ru and CO's barrier to burning among O on Rh (with 0.44 of a layer, against the measured 0.5), and the mean absolute error was 0.18 eV (20% of the mean size) in rev-vdW-DF2, 0.33 (37%) in r²SCAN+rVV10, 0.18 (21%) in optB88-vdW and 0.27 (30%) in RPBE. These are too few for a pass.", "A lower arrangement may exist. A fragment that is no step's reactant has seldom had such a start.", "Of 161 random states and tops on covered faces, a search twice as long from another seed found one lower by over 0.1 eV for 29 (18%), by 1.12 eV at most, and only a higher one for 25. It found one for 1 of the 2 that had none.", "In 14 random cases with no spin in the narrower cells, VASP's r²SCAN+rVV10 gave the saddles' heights over their two ends within 0.008 eV of this program's on average (1.0% of their mean size), and 0.04 eV at worst."], "search": "The learned potential PET-MAD relaxed 118 starts, and then 64 changes to the lowest. Some were set aside, as a spectator rose out of contact with the slab (15 starts); it bonded to a spectator (12 starts); it broke up (11 starts); one of the slab's atoms left its site (9 starts). Another learned potential relaxed the lowest again. DFT relaxed 3 of the proposed structures.", "reaction": "SiH4(g) + HCl(g) → SiH2Cl* + 1.5 H2(g)", "its_energy_eV": {"covered": {"rev-vdW-DF2": -0.4, "r²SCAN+rVV10": -0.41, "optB88-vdW": -0.62, "RPBE": 0.39, "range": "1.01 eV, 222% of their mean size (0.22 eV without RPBE)", "signs": "differ, but only by RPBE's"}, "clean": {"rev-vdW-DF2": -1.77, "r²SCAN+rVV10": -1.87, "optB88-vdW": -1.58, "RPBE": -0.99}}, "rise_from_the_clean_face_eV": {"rev-vdW-DF2": 1.36, "r²SCAN+rVV10": 1.46, "optB88-vdW": 0.96, "RPBE": 1.38, "range": "0.50 eV, 39% of their mean size (0.50 eV without RPBE)", "signs": "agree"}, "in_rev-vdW-DF2": {"bonded": "Si to 1 Si", "bonded_on_the_clean_face": "Si to 2 Si and 2 Ta; H to 1 Ta (×2)", "bonds_to_the_slab_Å": {"Si1–Si(s)": [2.4]}, "own_bonds_Å": {"Si1–H2": 1.49, "Si1–H3": 1.49, "Si1–Cl4": 2.07}, "bader_charge_e": 0.14, "bader_charges_e": {"Si1": 2.09, "H2": -0.61, "H3": -0.62, "Cl4": -0.72}, "work_function_eV": {"the_layer_alone": 6.17, "with_it": 6.18}, "wavenumbers_cm-1": "46 58 87 113 277 426 521 684 767 888 2164 2197", "to_the_nearest_spectators_Å": ["H3–F(l) 2.58", "H3–F(l) 2.75", "Si1–F(l) 2.94"], "structure_Å": "Si1 0.00 0.00 1.17; H2 0.45 -1.29 1.76; H3 1.14 0.85 0.75; Cl4 -1.08 1.02 2.60; Si(s) -1.56 -0.38 -0.62; F(l) 3.49 0.12 -0.04; F(l) 2.47 3.18 0.14; F(l) 1.26 -1.87 -0.73"}, "notes_on_the_results": {"doubts": ["SiH2Cl*, with the layer, moves an atom of the slab by about 1.81 Å, so it doesn't simply lie on the face as that was cut."]}, "run_times": ["a search for a fragment's layers with the learned potential PET-MAD (123 atoms): 4,101 s on 16 vCPUs (AMD EPYC).", "anneals by molecular dynamics, and relaxations with a learned potential, and not DFT (111 atoms): 147 s on one shared H100.", "relaxations with a learned potential, and not DFT, 2 runs (111 to 115 atoms): 2 s each on one shared H100.", "rev-vdW-DF2 relaxation of a slab in our DFT code, 8 runs (111 to 115 atoms): 88 to 505 s each on 16 vCPUs (AMD EPYC, Intel Xeon).", "rev-vdW-DF2 single point on a slab in our DFT code, with a search for lower electronic states, 6 runs (111 to 115 atoms): 29 to 771 s each on 16 vCPUs (AMD EPYC, Intel Xeon).", "a search for a fragment's poses with the learned potential PET-MAD (91 atoms): 134 s on 16 vCPUs (AMD EPYC).", "a search for a fragment's poses among spectators with the learned potential PET-MAD (115 atoms): 1,032 s on 16 vCPUs (Intel Xeon).", "r²SCAN+rVV10 single point on a slab in our DFT code, with a search for lower electronic states, 3 runs (111 to 115 atoms): 473 to 653 s each on 16 vCPUs (Intel Xeon).", "optB88-vdW single point on a slab in our DFT code, with a search for lower electronic states, 3 runs (111 to 115 atoms): 70 to 77 s each on 16 vCPUs (AMD EPYC).", "RPBE single point on a slab in our DFT code, with a search for lower electronic states, 3 runs (111 to 115 atoms): 65 to 79 s each on 16 vCPUs (AMD EPYC).", "rev-vdW-DF2 force constants of an adsorbate by finite differences in our DFT code (115 atoms): 557 s on 16 vCPUs (AMD EPYC)."]}